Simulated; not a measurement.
{"formula": "Ba5Al2As6", "space_group": "Pbam", "property": "effective masses", "method": {"name": "r²SCAN+rVV10 without spin–orbit coupling or phonons, as the bare bands' conductivity masses, averaged over each edge's carriers at 300 K", "program": "The DFT code and BoltzTraP2 26.3.1"}, "notes": ["A carrier's mass is the harmonic mean over directions.", "The distance to the next band is the least at one k-point, among the states within 0.1 eV of the edge.", "Coordinates of k are in the reciprocal axes of the conventional cell."], "caution": "Some of these results are doubtful; see the notes after them.", "structure": {"cell": {"a": 12.706, "b": 14.295, "c": 4.393}, "sites": [["Ba", "2a", 0, 0, 0], ["Ba", "4g", 0.0866, 0.2559, 0], ["Ba", "4g", 0.1746, 0.5084, 0], ["Al", "4h", 0.1766, 0.7046, 0.5], ["As", "4g", 0.1608, 0.7996, 0], ["As", "4h", 0.0021, 0.412, 0.5], ["As", "4h", 0.1648, 0.102, 0.5]], "relaxed_in": "r²SCAN+rVV10", "starting_structure": "a calculated one from the Alexandria database"}, "values": {"electron_mass_mₑ": 0.42, "electron_masses_by_direction_mₑ": {"along c": 0.26, "along b": 0.38, "along a": 1.3}, "electron_density_of_states_mass_mₑ": 0.74, "effective_density_of_conduction_states_at_300_K_per_cm3": 1.6e+19, "conduction_bottom_at": "near k = (0, 0.44, 0)", "distance_to_the_next_conduction_band_eV": 0.0, "hole_mass_mₑ": 0.73, "hole_masses_by_direction_mₑ": {"along c": 0.29, "along b": 1.7, "along a": 17}, "hole_density_of_states_mass_mₑ": 1.9, "effective_density_of_valence_states_at_300_K_per_cm3": 6.7e+19, "valence_top_at": "near k = (0, 0.44, 0)", "distance_to_the_next_valence_band_eV": 0.0}, "ground_state": {"method": "r²SCAN+rVV10", "program": "dft", "energy_above_hull_meV_per_atom": 66, "magnetic_order": "none"}, "notes_on_the_results": {"notes": ["The gap of these bands, 0.35 eV, is well under HSE06's with spin–orbit coupling, 0.64, so a light band's mass is probably too light.", "The remaining notes are on the crystal's structure and ground state.", "In r²SCAN+rVV10, a gap as narrow as this crystal's is often half the real one, or less."], "on_the_method": {"known_error": "These bands' gap is far from HSE06's, which our tests don't cover, and a light band's mass can then be off by a factor of two or more."}}, "run_times": {"this_property": ["r²SCAN+rVV10 single point with band energies, 7 runs (26 atoms, 32 k-points): from 14 s (bands at 2 k-points) to 3.7 min (bands at 320 k-points) on 16 vCPUs (Intel Xeon), summing to 12 min.", "BoltzTraP2, band interpolation and Boltzmann transport (26 atoms, 6 bands, 490 irreducible k-points): 7 s on 4 vCPUs (Intel Xeon).", "Together these used 3.3 vCPU-hours."]}}